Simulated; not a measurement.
{"formula": "Ag2FeInO4", "space_group": "P-3m1", "property": "electric field gradients and quadrupole couplings", "method": {"name": "r²SCAN+U (U = 2.5 eV on Fe)", "program": "dft", "known_error": "In our tests on 74 crystals, none a known magnet or with a U, 83 quadrupole couplings lay typically 10% from the measured ones, but small ones can be far off, and in four salts with nearly degenerate d orbitals Fe's Mössbauer splittings were mostly 1.6 to 3 times too large."}, "notes": ["The gradients are for atoms at rest. Vzz is the tensor's principal value of largest size. A coupling is the size of eQVzz/h, for the isotope's tabulated quadrupole moment Q (Stone, IAEA, INDC(NDS)-0833, 2021). A site's number counts its element's sites in the structure's order.", "Spin–orbit coupling is left out, which can move the gradients at and beside In. In our tests it moved some heavy elements' by next to nothing, and Bi's in Bi₂Se₃ by over half.", "The gradients are those of the magnetic state, whose order, uneven filling of the orbitals or slight distortion can give a site a gradient or an asymmetry that the structure's symmetry forbids. Where it makes a site's atoms differ, the largest is given. An NQR line leaves out the hyperfine field of that order, which would split it.", "The remaining notes are on the crystal's structure and ground state.", "In our tests on oxides, the gap in r²SCAN with a U missed measured ones by 0.5 eV on average, and was about as often too wide as too narrow.", "r²SCAN+U can choose the wrong magnetic order, or give one to a crystal that really has none."], "caution": "The crystal's structure or ground state is in some doubt; see the notes after the results.", "values": {"sites": {"Ag": {"Vzz_1e21_V_per_m2": -18.8, "asymmetry": 0.01}, "Fe": {"Vzz_1e21_V_per_m2": 5.31, "asymmetry": 0.0}, "In": {"Vzz_1e21_V_per_m2": 4.11, "asymmetry": 0.0, "Vzz_axis": "along c", "isotope": "115In", "quadrupole_coupling_size_MHz": 76.8, "highest_NQR_line_MHz": 12.8}, "O1": {"Vzz_1e21_V_per_m2": 2.94, "asymmetry": 0.23, "isotope": "17O", "quadrupole_coupling_size_MHz": 1.82, "highest_NQR_line_MHz": 0.541}, "O2": {"Vzz_1e21_V_per_m2": 3.77, "asymmetry": 0.02, "isotope": "17O", "quadrupole_coupling_size_MHz": 2.33, "highest_NQR_line_MHz": 0.7}}}, "structure": {"cell": {"a": 3.168, "c": 12.535}, "sites": [["Ag", "2d", "1/3", "2/3", 0.2431], ["Fe", "1a", 0, 0, 0], ["In", "1b", 0, 0, 0.5], ["O", "2d", "1/3", "2/3", 0.0772], ["O", "2d", "1/3", "2/3", 0.4097]], "relaxed_in": "r²SCAN+U (U = 2.5 eV on Fe)", "starting_structure": "a calculated one from the Open Quantum Materials Database"}, "ground_state": {"method": "r²SCAN+U", "program": "dft", "energy_above_hull_meV_per_atom": 28, "magnetic_order": "antiferromagnetic"}, "notes_on_the_results": {"notes": ["By Löwdin's projections, In's p orbital along the axis of Vzz holds 0.42 electrons, and the two across it 0.40 each on average. These counts move charge from anions to cations, so they compare only between sites with like neighbours, and to about 0.03 electron. In our tests an imbalance of under 0.2 electron followed the gradient poorly.", "The remaining notes are on the crystal's structure and ground state.", "In its magnetic order, a distortion shifts atoms by up to 0.01 Å, which is averaged out in the structure that is given."]}, "run_times": {"this_property": ["r²SCAN+U single point with electric field gradients (32 atoms, 144 k-points, spin-polarised): 52 s on 16 vCPUs (AMD EPYC).", "r²SCAN+U single point (32 atoms, 144 k-points, spin-polarised): 69 s on 16 vCPUs (AMD EPYC).", "Together these used 32 vCPU-minutes."]}}